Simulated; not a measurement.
{"formula": "Nb10Si3B3", "space_group": "Fmm2", "property": "Bader charges", "method": {"name": "r²SCAN, with Bader's analysis of the density", "program": "our DFT code", "known_error": "In our tests on over 100 crystals, our DFT code's and VASP's mean charges of an element differed by 0.01 e in the median, and by about 0.3 e at most, in perchlorates, where our DFT code's match a calculation with all the electrons."}, "notes": ["Sites are numbered by element in the order of the structure's list, and are given only where an element's atoms differ by 0.05 e or more.", "A Bader charge is not an oxidation state: in a salt it's usually smaller, and in an alloy it also counts how the atoms share the space.", "Our own script averages the atoms' charges, and gives any maximum of the density on a bond between two like atoms of a non-metal or metalloid to those atoms.", "Electrons between the atoms, as in an electride, count as an atom's unless the density has a maximum there."], "structure": {"cell": {"a": 8.94, "b": 11.705, "c": 8.987}, "sites": [["Nb", "8c", 0, 0.1383, 0], ["Nb", "8c", 0, 0.1418, 0.3291], ["Nb", "8d", 0.2463, 0, 0.9171], ["Nb", "16e", 0.1732, 0.1415, 0.6734], ["Si", "4a", 0, 0, 0.5497], ["Si", "8b", 0.25, 0.25, 0.422], ["B", "4a", 0, 0, 0.7918], ["B", "8d", 0.1136, 0, 0.1678]], "relaxed_in": "r²SCAN", "starting_structure": "a calculated one from the Materials Project"}, "values": {"mean_charges_e": {"Nb": 0.83, "Si": -1.38, "B": -1.39}, "charges_of_unlike_sites_e": {"Nb1": 0.92, "Nb2": 0.83, "Nb3": 0.71, "Nb4": 0.85, "Si1": -1.13, "Si2": -1.51, "B1": -1.48, "B2": -1.35}, "mean_basin_volumes_Å3": {"Nb": 14.8, "Si": 17.5, "B": 11.7}}, "ground_state": {"method": "r²SCAN", "program": "our DFT code", "energy_above_hull_meV_per_atom": 10, "magnetic_order": "none"}, "run_times": {"this_property": ["Our DFT code, r²SCAN single point with Bader charges (16 atoms, 432 k-points): 24 s on 16 vCPUs (AMD EPYC)."]}}